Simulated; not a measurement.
{"formula": "Ca3Co2Sn7", "space_group": "Cmmm", "property": "electric field gradients and quadrupole couplings", "method": {"name": "r²SCAN", "program": "dft", "known_error": "In our tests on 74 crystals, none a known magnet or with a U, 83 quadrupole couplings lay typically 10% from the measured ones, but small ones can be far off, and in four salts with nearly degenerate d orbitals Fe's Mössbauer splittings were mostly 1.6 to 3 times too large."}, "notes": ["The gradients are for atoms at rest. Vzz is the tensor's principal value of largest size. A coupling is the size of eQVzz/h, for the isotope's tabulated quadrupole moment Q (Stone, IAEA, INDC(NDS)-0833, 2021). A site's number counts its element's sites in the structure's order.", "Spin–orbit coupling is left out, which can move the gradients at and beside Sn. In our tests it moved some heavy elements' by next to nothing, and Bi's in Bi₂Se₃ by over half.", "The gradients are those of the magnetic state, whose order, uneven filling of the orbitals or slight distortion can give a site a gradient or an asymmetry that the structure's symmetry forbids. Where it makes a site's atoms differ, the largest is given. An NQR line leaves out the hyperfine field of that order, which would split it.", "The remaining notes are on the crystal's structure and ground state.", "r²SCAN puts the magnetic metals Cr, Fe and Co too low in energy beside many of their compounds, so one that has been made can seem unstable, most of all where that element is among its competing phases. r²SCAN puts grey tin, the reference for Sn, about 0.1 eV per atom too far below white tin, the metal (against the real difference in Mehl et al., arXiv:2010.07168). So a metal's formation energy can be about 0.1 eV too high for each Sn atom, as our fit to measured intermetallics also finds, with a wide scatter. That changes its energy above the hull only where elemental Sn is a competing phase."], "caution": "The crystal's structure or ground state is in some doubt; see the notes after the results.", "structure": {"cell": {"a": 4.591, "b": 27.288, "c": 4.595}, "sites": [["Ca", "2a", 0, 0, 0], ["Ca", "4j", 0, 0.3157, 0.5], ["Co", "4i", 0, 0.1272, 0], ["Sn", "2c", 0.5, 0, 0.5], ["Sn", "4i", 0, 0.2172, 0], ["Sn", "4i", 0, 0.4094, 0], ["Sn", "4j", 0, 0.0889, 0.5]], "relaxed_in": "r²SCAN", "starting_structure": "a calculated one, made by putting other elements into a structure from the Materials Project or the Crystallography Open Database and relaxing it with the learned potential PET-OMat"}, "values": {"sites": {"Ca1": {"Vzz_1e21_V_per_m2": -0.4, "asymmetry": 0.2, "isotope": "43Ca", "quadrupole_coupling_size_MHz": 0.394, "highest_NQR_line_MHz": 0.084}, "Ca2": {"Vzz_1e21_V_per_m2": -0.27, "asymmetry": 0.73, "isotope": "43Ca", "quadrupole_coupling_size_MHz": 0.264, "highest_NQR_line_MHz": 0.053}, "Co": {"Vzz_1e21_V_per_m2": 2.14, "asymmetry": 0.47, "Vzz_axis": "along c", "isotope": "59Co", "quadrupole_coupling_size_MHz": 21.7, "highest_NQR_line_MHz": 4.56}, "Sn1": {"Vzz_1e21_V_per_m2": 9.58, "asymmetry": 0.06}, "Sn2": {"Vzz_1e21_V_per_m2": 12.0, "asymmetry": 0.47}, "Sn3": {"Vzz_1e21_V_per_m2": 22.8, "asymmetry": 0.68}, "Sn4": {"Vzz_1e21_V_per_m2": 23.8, "asymmetry": 0.5}}}, "ground_state": {"method": "r²SCAN", "program": "dft", "energy_above_hull_meV_per_atom": 80, "magnetic_order": "antiferromagnetic", "kind_of_order_is_decided_in_this_method": false}, "notes_on_the_results": {"notes": ["By Löwdin's projections, Co's d orbitals hold 8.07 electrons, and dxy + dx²−y² − (dxz + dyz)/2 − dz² is +0.08, with z along the axis of Vzz. These counts move charge from anions to cations, so they compare only between sites with like neighbours, and to about 0.03 electron. A positive imbalance makes Vzz more positive, but uneven p orbitals, which aren't counted, often outweigh it.", "At Ca1, Ca2, Sn1, Sn2, Sn3 and Sn4, a coarser mesh of k-points may change the gradient by up to a quarter, or by 0.04 × 10²¹ V/m² where it is small.", "The remaining notes are on the crystal's structure and ground state.", "The magnetic order is undecided, since the lowest states are too close to rank with confidence. DFT often gives a metal weak moments that the real one lacks, so this one's may not be real."]}, "run_times": {"this_property": ["r²SCAN single point with electric field gradients, 2 runs (24 atoms, spin-polarised): 84 s (240 k-points) and 2.6 min (360 k-points) on 16 vCPUs (AMD EPYC).", "r²SCAN single point (24 atoms, 240 k-points, spin-polarised): 2.0 min on 16 vCPUs (AMD EPYC).", "Together these used 97 vCPU-minutes."]}}